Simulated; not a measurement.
{"formula": "BiSe2", "space_group": "C2/m", "property": "point defect", "of": {"defect": "Cl on Se's site", "site": ["Se", "4i", 0.3126, 0, 0.3795]}, "method": {"name": "HSE06 supercell at one k-point, with the atoms held where r²SCAN+rVV10 left them after a search in PBEsol, and corrected for its size", "program": "VASP 6.6.1, with our DFT code for the band gap and the permittivities, and pydefect 0.10.1 for the correction"}, "notes": ["Only the nearest neighbours are listed, so longer bonds may be left out.", "A shallow level's depth isn't the hybrid's own, since the model takes its mass and permittivity from the study in r²SCAN.", "The remaining notes are on the crystal's structure and ground state.", "A crystal with this formula and space group has been made, but this one began from another, predicted structure, and needn't have the same arrangement of atoms.", "The ground state's two gaps alone don't show whether spin–orbit coupling has inverted the bands.", "Without spin–orbit coupling, the gap in r²SCAN+rVV10 of a compound of Pb, Bi or Po can be far wider than the real one, as it is in PbTe and Bi₂Te₃.", "With spin–orbit coupling a gap in r²SCAN+rVV10 is usually too narrow, unless the bands are inverted, so it needn't be nearer the real one than the gap without."], "caution": "Some of these results are doubtful; see the notes after them.", "structure": {"cell": {"a": 10.944, "b": 4.174, "c": 9.276, "beta": 127.7}, "sites": [["Bi", "4i", 0.0419, 0, 0.3251], ["Se", "4i", 0.3126, 0, 0.3795], ["Se", "4i", 0.4181, 0, 0.0426]], "relaxed_in": "r²SCAN+rVV10", "starting_structure": "a calculated one from the Alexandria database"}, "values": {"host_band_gap_eV": 0.79, "stable_charges": [1, 0], "transition_levels": [{"charges": "+1/0", "above_valence_band_eV": 0.79, "below_conduction_band_eV": 0.0, "kind": "shallow donor"}]}, "ground_state": {"method": "r²SCAN+rVV10", "program": "our DFT code", "energy_above_hull_meV_per_atom": 41, "magnetic_order": "none"}, "notes_on_the_results": {"notes": ["Charges from +1 to −1 were calculated, in a supercell of 48 atoms whose images lie 10.9 Å apart. There, at one mean-value k-point, away from Γ, VASP relaxed twelve defect structures with PBEsol, and then, with r²SCAN+rVV10, the best at each charge that the defect held. A relaxation stops, often at its first step in the second functional, once it is predicted to gain under 4 meV more in the first or 8 meV in the second, and that gain is counted. One that runs out of steps may have up to 50 meV left. The size correction (after Kumagai and Oba) uses a static permittivity of 16 to 101 by axis, from our DFT code's perturbation theory with r²SCAN. That functional gives this crystal a direct gap of only 0.54 eV, so the permittivity is a rough one, from a coarse k-mesh that avoids the points of high symmetry. Of two sites it is on the one that is lowest at a charge of +1, by 0.85 eV in PBEsol. Its other charges were started only there, and on another site its levels may differ.", "VASP then ran HSE06 on three of the defect's structures and on the perfect cell, with the atoms held. Those are the states that were stable in r²SCAN or might become so, and the hybrid hasn't tested any other charge. The valence-band top is the perfect cell's highest level, moved by r²SCAN's step from its k-point to the true top, and the gap of 0.8 eV is HSE06's by our DFT code. These values leave out spin–orbit coupling, which narrows the ground state's gap by 0.36 eV.", "As the Fermi level rises through the gap, the defect's charge goes from +1 to 0. (+1/0) is shallow: no deeper state of its electron was found, and a hydrogen-like model with a calculated band mass of 0.18 free-electron masses binds it by under 0.01 eV. No negative state was found to be stable in the gap (though the crossing (+1/−1) lies only 0.29 eV inside the conduction band).", "Counting from the valence-band top, the study from r²SCAN+rVV10's energies, in the same gap, has (+1/0) shallow, under 0.01 eV from the conduction-band bottom by a hydrogen-like model.", "At a charge of +1, it has 3 Bi at 2.66 to 3.23 Å and 1 Se at 3.38 Å, where Se had 3 Bi at 2.68 to 3.01 Å and 1 Se at 3.26 Å.", "The remaining notes are on the crystal's structure and ground state.", "Another structure of this formula, one from the Materials Project in space group C2/m too but with its atoms arranged differently, lies 26 meV per atom below the crystal."], "on_the_method": {"known_error": "Twenty donors' levels were 0.13 eV from measured ones on average, but the eight deeper than 0.1 eV were 0.3 off and the worst 1.2."}}, "run_times": {"this_property": ["Our DFT code, r²SCAN single point, 2 runs (6 atoms): 7 s (72 k-points) and 15 s (240 k-points) on 4 vCPUs (AMD EPYC).", "Our DFT code, r²SCAN single point with band energies (6 atoms, 160 k-points, bands at 226 k-points): 12 s on 16 vCPUs (AMD EPYC).", "Our DFT code, r²SCAN single point with band energies, 2 runs (6 atoms, 160 k-points): 14 s (bands at 60 k-points) and 18 s (bands at 101 k-points) on 4 vCPUs (AMD EPYC).", "Our DFT code, HSE06 single point with band energies (6 atoms, 108 k-points, bands at 9 k-points): 2.4 min on 16 vCPUs (Intel Xeon).", "Our DFT code, r²SCAN single point with band energies (6 atoms, 135 k-points, bands at 4 k-points): 14 s on 4 vCPUs (Intel Xeon).", "Our DFT code, r²SCAN DFPT permittivity and Born charges with their ground state (6 atoms, 60 k-points): 2.0 min on 16 vCPUs (Intel Xeon).", "Our DFT code, r²SCAN DFPT Γ-point phonons with their ground state (6 atoms, 60 k-points): 3.4 min on 16 vCPUs (Intel Xeon).", "pydefect, finite-size charge corrections, 16 runs: 2 to 4 s each on 4 vCPUs (Intel Xeon), summing to 42 s.", "Its runs, timed or not, include those on the perfect crystal, and the semilocal search for the defect's structures."]}}